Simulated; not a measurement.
{"formula": "Ca3Ir(CN)3", "space_group": "P6_3/m", "property": "refractive index and optical absorption", "method": {"name": "r²SCAN by independent particles, moved to HSE06's gap, without excitons, local fields, phonons or spin–orbit coupling", "program": "dft", "known_error": "In our tests on 54 crystals with direct gaps over 1.2 eV, it missed the refractive index measured below the gap by 3% on average, while Abbe numbers were about a quarter too high, and absorption near the edge was often only half the measured."}, "notes": ["If p, d or f levels of Ir form a band edge, spin–orbit coupling mixes them, which can brighten a weak or forbidden transition, though not one that parity forbids, and can shrink the spread between polarisations.", "The onsets share the error of HSE06's gap. In our tests on nine compounds of Pd, Pt or Ir without moments, none an oxide, fluoride or chloride, HSE06 missed the measured gap by 0.3 eV on average, either way."], "caution": "Some of these results are doubtful; see the notes after them.", "structure": {"cell": {"a": 8.564, "c": 5.067}, "sites": [["Ca", "6h", 0.3566, 0.0626, 0.25], ["Ir", "2c", "1/3", "2/3", 0.25], ["C", "6h", 0.1353, 0.7044, 0.25], ["N", "6h", 0.0185, 0.748, 0.25]], "relaxed_in": "r²SCAN", "starting_structure": "a guess, made by putting other elements into a known structure and scaling its cell"}, "values": {"refractive_index_at_long_wavelengths": 2.55, "electronic_permittivity": 6.48, "refractive_index_at_589_nm": 2.93, "refractive_index_at_589_nm_by_polarisation": {"across c": 3.22, "along c": 2.25}, "birefringence_at_long_wavelengths": 0.602, "birefringence_at_589_nm": 0.972, "abbe_number": null, "onset_of_direct_absorption_at_1_per_μm_eV": 2.3, "onset_above_band_gap_eV": 0.87, "onset_of_direct_absorption_at_10_per_μm_eV": 2.58, "direct_absorption_at_589_nm_per_μm": 0.74, "efficiency_of_an_ideal_solar_cell_0.5_μm_thick_by_direct_absorption_percent": 13.6}, "ground_state": {"method": "r²SCAN", "program": "dft", "energy_above_hull_meV_per_atom": 13, "magnetic_order": "none"}, "notes_on_the_results": {"notes": ["Every transition is moved up by 0.47 eV, which makes the least direct gap 1.78 eV, as in HSE06. The band gap in HSE06 is 1.43 eV, and without phonons nothing is absorbed between the two.", "The transition across r²SCAN's least direct gap, at Γ, is weak: its Kane energy 2|p|²/m is 0.05 eV, as a mean over polarisations (0.00 across c and 0.15 along c). The first transition at that point whose mean Kane energy is 1 eV or more lies 1.04 eV higher.", "Direct absorption that is under 1 per μm, but can still matter in a thick piece, begins at the least direct gap of 1.78 eV.", "Some polarisation reaches 1 per μm at 1.79 eV, and each has done so by 2.20 eV. But they don't all reach it at once until 2.88 eV. By axis, it is first reached at 2.20 eV across c and 1.79 eV along c.", "Up to 9 eV, the mean ε₂, smoothed, has peaks of 8.0 at 2.9 eV, 11 at 4.0 eV, 8.7 at 5.6 eV and 2.9 at 8.0 eV.", "Light of 589 nm lies above the direct gap, so the index there is the real part of a complex one, which we haven't tested and which can change fast with the wavelength. The mean index rises by 0.7772 from 656 to 486 nm, for an Abbe number of 2.5, which doesn't count, since the crystal absorbs at or near those wavelengths.", "Sunlight (AM1.5G) offers 31.5 mA/cm² above the band gap of 1.43 eV, of which a film 500 nm thick on a mirror, with no reflection at its front, absorbs 13.3 by direct transitions. With only the radiative loss of a perfect absorber with that gap, a film's efficiency would be 13.6%. With so indirect a gap a real film also absorbs with a phonon's help, as silicon does, and could be far more efficient.", "The remaining notes are on the crystal's structure and ground state.", "At its size, the gap in r²SCAN is typically 20 to 40% too narrow, by our tests, and can be under half the real one."]}, "run_times": {"this_property": ["HSE06 single point with band energies, 2 runs (20 atoms, 96 k-points): 55 s (bands at 3 k-points) and 55 s (bands at 1 k-point) on 16 vCPUs (AMD EPYC).", "HSE06 single point (20 atoms, 96 k-points): 1.8 min on 16 vCPUs (AMD EPYC).", "r²SCAN single point with independent-particle optics, 2 runs (20 atoms, 112 k-points): 37 s (1 k-point for the optics, 67 empty bands) and 18 min (106 empty bands) on 4 vCPUs (AMD EPYC).", "Together these used 2.2 vCPU-hours."]}}